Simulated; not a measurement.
{"kind": "the pinning of a ferroelectric domain wall by a point defect", "material": "ZrO₂", "phase": "the polar orthorhombic phase (Pca2₁), with its long axis a, its polar and spacer layers of oxygen stacked along b, and its polar axis c. Its non-polar parent is taken as the cubic fluorite", "condition": "on its own relaxed lattice", "wall": "180° wall on (010), with the tetragonal pattern kept and the polar layers in register", "domains": "B is A under the operation (−a,b,−c) about a cation's site of the cubic fluorite. The tetragonal pattern is the oxygen columns' alternating shift along a.", "route": "As the wall moves, each oxygen stays within its own tetrahedron of cations.", "defect": "La in place of Zr paired with a vacancy of O, with a charge of +1", "site": "at (0, 0, 0) and (−0.25, −0.25, −0.25) of the non-polar parent's cell. The oxygen's site has 3 cation neighbours in A and 3 in B", "method": "Plane-wave PAW DFT at 0 K, with no applied field and no zero-point energy, in our DFT code, whose builds are named with the runs below. The main method is r²SCAN+rVV10, on whose forces the structures were relaxed. The periodic cell has 264 sites and two walls, and is 56 Å long. Its vectors are held at the clean cell's, midway through a step. The defect repeats every 7.3 Å along the wall, one to 54 Å², and every energy is for that area. A uniform background balances its charge, with no correction. Its images make a charged sheet, whose field can attract a wall that is more polarisable than a domain. One wall was put at 4 places, 5.1 Å apart. At each, the defect began on its own site, wherever the switching had carried that, and its diffusion wasn't searched. Deep in a domain the defect lies 15.9 Å or more from either wall. Each time DFT relaxed it, the learned potential PET-MAD then relaxed 11 shaken copies, and DFT tried the lowest other forms that it found, and those from the wall's other places, if any. PET-MAD also relaxed up to 22 starts each time with one nearby oxygen moved by about 1 Å. DFT tried up to three low forms from those, and any like forms from the other places, short of a hop, which lowered none of the structures. Switching carries one part of the defect along, and a wall that leaves it behind wasn't calculated. A wall's stated distance leaves out any slide or lean of under a fifth of a step. At its lowest place, the host's moves and any empty site count from a clean cell whose wall lies only about there, which can shift them by 0.1 Å or more. A climbing elastic band joins each place to the next. It began on the clean wall's path, and on another too where PET-MAD found a lower one from other orders of the moving rows. The values in r²SCAN, PBEsol, LDA and HSE06 are single points on the main method's structures, stretched to each one's own lattice, which tend to agree better than separate relaxations would. At this wall the LDA can favour the form halfway through a step, where it usually has no point. So its barriers, which count from a band's ends, can lie far under its highest climbs, as they did by 21 to 69% in three alloys that are rich in Zr. Our DFT code's energies are on a shifted 2×2×1 k-mesh, at a cutoff of 540 eV (510 in HSE06). Its search for lower electronic states was on for each of those points, which were closed shells, without spin.", "numerical_checks": "For 55 cases in AlN, GaN and ZnO, a cell of 1.5 or 2 times the area, with longer columns, changed 54 bindings by 0.012 eV on average (7% of their mean size, and 0.15 eV at most, though some under 0.04 eV rose by half or more), and one by 0.22 eV, or 46% (GaN's N vacancy with a charge of +3, which took another form in the wider cell). But the barrier through the defect, less the clean wall's, fell in 46 of the 47 that have one, on average by about 100% of its mean size, and in nine enough to change its sign. For three defects in PbTiO₃, at 2.25 times the area, those two changes were 27% and 87%. For six at HfO₂'s Pbca wall, at twice the area, they were 7% and 104%, and for a charged vacancy the second changed sign. At another of HfO₂'s (010) walls three bindings fell by 8 to 38%, most for a charged vacancy that had held the wall partway through a step. So barriers, and such bindings, hold only for the cell that is named. Other walls of fluorites, and the niobates, hadn't been compared so. In 16 cases VASP's bindings on the same structures differed by 4% on average. Three times as many shaken copies changed none of 15 defects in AlN, HfO₂ and PbTiO₃ by over 1 meV, but shakes can miss a lower form altogether. Only fluorites can have had such starts, and the method says if they did. ", "lab_check": "No measured wall energy, barrier or binding energy was found for HfO₂ or ZrO₂, so these values are unchecked. Of the first twelve 180° walls calculated in Hf₀.₅Zr₀.₅O₂, the main method's lowest is the one that is locally Pbca, which is the one that has been imaged (PMC8814215). That is a weak test, since earlier calculations agree. A preprint's line scans find more La at two of HfO₂'s walls than in the domains (arXiv:2603.15041), and our mark, set beforehand, was that La paired with a vacancy binds by over 0.05 eV at more than half of the walls. It does so at four of the six that were calculated, one of them by only 0.07 eV, and the other two give no binding, since the vacancy hops. That too is weak, as it tests only a sign, and our rule for telling a hop was settled after those runs.", "doubts": ["Some of these results are doubtful; see the notes after them."], "frame": "The wall lies in the xy plane, with the domain A above it and B below, and a step moves it upwards, so that B grows. From the non-polar parent, A's cations are shifted against its anions towards +x, and B's towards −x, and at a 90° wall both towards +z as well. A row is a line of atoms along x.", "energy_deep_in_B_less_that_deep_in_A_eV": {"r²SCAN+rVV10": -0.28, "r²SCAN": -0.248, "PBEsol": -0.236, "LDA": -0.292, "HSE06": -0.235}, "clean_wall's_barrier_eV": {"r²SCAN+rVV10": 0.096, "r²SCAN": 0.056, "PBEsol": 0.098, "LDA": 0.174, "HSE06": 0.041}, "as_the_wall_passes": {"states": ["defect deep in A", "wall 1.2 Å above the pair's middle, after a hop", "defect deep in B"], "energies_eV": {"r²SCAN+rVV10": [0.0, -2.271, -0.28], "r²SCAN": [0.0, -2.132, -0.248], "PBEsol": [0.0, -2.098, -0.236], "LDA": [0.0, -2.3, -0.292], "HSE06": [0.0, -2.147, -0.235]}}, "in_r²SCAN+rVV10": {"clean_wall_energy_mJ_per_m2": 309, "single_domain": {"lattice_Å": {"a": 5.271, "b": 5.06, "c": 5.083}, "change_of_polarisation_as_the_wall_passes_by_Berry_phases_µC_per_cm2": 107.4}, "deep_in_A": {"La in place of Zr": {"distances_to_the_nearest_counter_ions_Å": [2.24, 2.31, 2.38, 2.4, 2.4, 2.44, 2.46, 3.44], "Bader_charge": 2.14}, "a vacancy of O": {"distances_of_the_nearest_counter_ions_from_the_empty_site_Å": [2.36, 2.37, 2.41, 3.18]}, "from_the_first_part_to_the_second_Å": [-1.81, -2.01, -1.67], "furthest_move_of_a_host_atom": "Zr, by 0.32 Å"}, "deep_in_B": {"La in place of Zr": {"distances_to_the_nearest_counter_ions_Å": [2.21, 2.26, 2.36, 2.37, 2.4, 2.45, 2.99, 3.17], "Bader_charge": 2.12}, "a vacancy of O": {"distances_of_the_nearest_counter_ions_from_the_empty_site_Å": [2.2, 2.35, 2.36, 3.28]}, "from_the_first_part_to_the_second_Å": [-0.73, -1.85, -0.93], "furthest_move_of_a_host_atom": "O, by 0.33 Å"}, "at_the_lowest_of_the_wall's_places": {"note": "The defect has left its named site here."}}, "from_the_last_filled_level_to_the_first_empty_one_on_the_k-mesh_deep_in_A_deep_in_B_and_at_the_lowest_place_eV": {"about": "The charged sheet bends the bands across this cell, which can narrow these by 1 eV or more, and in a squat cell its images can widen them. So they're neither the crystal's gap nor a lone defect's level.", "r²SCAN+rVV10": [3.09, 3.09, 3.66], "HSE06": [4.12, 4.11, 4.7], "with_the_walls_and_no_defect": {"r²SCAN+rVV10": 4.56, "HSE06": 5.69}}, "structure_in_r²SCAN+rVV10": {"about": "The atoms within 3.9 Å of the first-named part of the defect at the lowest of the wall's places, in Å from it. It has hopped there, and a vacancy's centre is still its old site.", "atoms": ["La 0.000 0.000 0.000", "O -1.360 -1.331 1.360", "O 1.342 1.287 1.541", "O 1.231 -1.609 1.323", "O -1.331 1.411 1.469", "O -1.334 1.523 -1.383", "O 1.334 1.629 -1.272", "O 1.653 -1.345 -1.290", "O -1.954 -1.209 -1.131", "Zr -2.342 0.103 -2.615", "Zr 2.483 -0.215 2.583", "Zr -2.614 2.468 0.182", "Zr 2.589 2.527 0.193", "Zr 0.077 2.546 -2.610", "Zr -2.579 -0.176 2.580", "Zr -0.077 -2.568 2.631", "Zr -2.494 -2.745 0.193", "Zr -0.020 2.728 2.530", "O 0.702 -0.762 3.577", "Zr 2.775 0.007 -2.504", "Zr 2.469 -2.804 0.182", "O -1.003 -1.216 -3.559", "Zr 0.260 -2.835 -2.658"]}, "notes_on_the_results": {"doubts": ["In 1 of the 3 states, which are marked below, an atom has entered the vacancy's cage of counter-ions or gone over halfway to its site, or lies over 1.8 Å off the clean wall's path. Their energies include that hop, so no binding, barrier or difference between the domains is given that would rest on them.", "Deep in B the search also found a form that is 0.87 eV lower in r²SCAN+rVV10. It isn't counted, since an atom had hopped or too much of the host had moved, so the form that is counted is only metastable.", "At 4 of its places the flat wall was no minimum, and all or part of it moved with no barrier."]}, "run_times": ["r²SCAN+rVV10 relaxation of the unit cell in our DFT code, with starts or steps proposed by the learned potential PET-MAD, and its Berry phases (12 atoms): 42 s on 8 vCPUs (AMD EPYC).", "r²SCAN+rVV10 relaxations and elastic bands of a clean wall in our DFT code, with starts or steps proposed by the learned potential PET-MAD and a rough term for long-range fields (132 atoms): 6,799 s on 16 vCPUs (Intel Xeon).", "r²SCAN+rVV10 single points in our DFT code, with a search for lower electronic states, 3 runs (132 to 264 atoms): 1,105 to 2,686 s each on 16 vCPUs (Intel Xeon, Intel Xeon 6975P-C).", "r²SCAN+rVV10 relaxations and elastic bands of the clean wall in the defect's cell, in our DFT code, with starts or steps proposed by the learned potential PET-MAD (264 atoms): 3,686 s on 32 vCPUs (Intel Xeon).", "r²SCAN+rVV10 relaxations of the defect with the wall at one place, in our DFT code, with starts or steps proposed by the learned potential PET-MAD, 6 runs (263 atoms): 628 to 1,682 s each on 16 vCPUs (Intel Xeon).", "r²SCAN+rVV10 relaxations in our DFT code, where the defect's forms at the wall's places differed, from each other's (263 atoms): 4,224 s on 16 vCPUs (Intel Xeon).", "a search by the learned potential PET-MAD for forms of the defect with one anion moved far, and r²SCAN+rVV10 relaxations in our DFT code of any low ones, 6 runs (263 atoms): 167 to 994 s each on 16 vCPUs (AMD EPYC, Intel Xeon).", "r²SCAN relaxation of the unit cell in our DFT code, with starts or steps proposed by the learned potential PET-MAD, and its Berry phases (12 atoms): 49 s on 8 vCPUs (AMD EPYC).", "r²SCAN single points in our DFT code, with a search for lower electronic states, 2 runs (263 to 264 atoms): 792 to 2,445 s each on 16 vCPUs (AMD EPYC, Intel Xeon).", "PBEsol relaxation of the unit cell in our DFT code, with starts or steps proposed by the learned potential PET-MAD, and its Berry phases (12 atoms): 51 s on 8 vCPUs (AMD EPYC).", "PBEsol single points in our DFT code, with a search for lower electronic states, 2 runs (263 to 264 atoms): 479 to 599 s each on 16 vCPUs (Intel Xeon).", "LDA relaxation of the unit cell in our DFT code, with starts or steps proposed by the learned potential PET-MAD, and its Berry phases (12 atoms): 42 s on 8 vCPUs (AMD EPYC).", "LDA single points in our DFT code, with a search for lower electronic states, 2 runs (263 to 264 atoms): 376 to 465 s each on 16 vCPUs (AMD EPYC, Intel Xeon).", "HSE06 relaxation of the unit cell in our DFT code, with starts or steps proposed by the learned potential PET-MAD (12 atoms): 51 s on 8 vCPUs (AMD EPYC).", "HSE06 single points in our DFT code, with a search for lower electronic states, 2 runs (263 to 264 atoms): 2,301 to 11,315 s each on 32 vCPUs (AMD EPYC, Intel Xeon)."]}